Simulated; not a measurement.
{"film": "hydrogenated amorphous silicon carbonitride (SiCN:H) with 21% H", "guest": "Ni", "method": "Plane-wave PAW DFT in our DFT code, at Γ, in fixed periodic cells with one added atom of the guest. Many starts were proposed by a learned potential, and r²SCAN found every structure here, with a cutoff of 330 eV, coarse grids and a held total spin. Energies are single points at those structures, with a free spin and the program's search for lower electronic states, in r²SCAN, r²SCAN+rVV10 and PBEsol at 570 eV, and in HSE06 and DD-PBE0 at 510 eV. (The cutoffs are smooth, and the program's warnings quote their upper ends, 10% higher.) Another method may prefer another site, spin or path than r²SCAN's. DD-PBE0 is PBE0 with 1/ε∞ of exact exchange, here 0.23. A full shell with a wide gap was tested for a magnetic state only in r²SCAN. There is no spin–orbit coupling, and no thermal or zero-point term. A cell's highest filled and lowest empty Kohn–Sham levels are given where they lie at the guest, shifted for its images, which can put them outside the gap.", "cells": "The film is modelled by 5 periodic cells, with no surface, which were chosen from 12 for a low energy and a wide gap. Each was built from chosen groups, with no dangling bond, by Wooten, Winer and Weaire's bond switching on our own rough springs, at a chosen 2.35 g/cm³, so its chemistry is assumed, and a deposited film has more defects. The learned potential PET-MAD-S 1.6 then relaxed each, with or without a brief anneal, and kept whichever of 60 or more local disturbances lowered it, and r²SCAN+rVV10 relaxed it to zero stress. This record uses 2 of them. Once relaxed, the first has one twofold N.", "check_against_measurements": "We found no measured energy of solution or charge level to check these against. Ten ions' bonds in silica, two silicate glasses and As₂Se₃ were a mean of 3.7% from those in X-ray absorption, and mostly too long, which missed our mark of 3%. The measured ions have compensating charges nearby, which these lack, and six are in a glass of another composition.", "known_errors": "Cells scatter by a median 0.14 eV, and in 10 trials another seed's first search moved the stablest energy by a mean of 0.15 eV (each about 6% of a typical one), and at worst by 0.65 eV. In cells four times as large, 9 energies at charge +1 moved by a mean of 0.02 eV (about 1%), 16 at +2 by 0.10 eV (2%), and 10 at higher charges by 0.25 eV (5%), and at worst by 0.53 eV. About a tenth of charged sites have a potential that is centred away from the guest, and can be further off. VASP's r²SCAN, at the same structures, differed from 21 energies of solution by a mean of 0.04 eV (1.5%). A search twice as hard found a site over 0.1 eV lower for 16 of 81 charges, and ended that much higher for 3. Real films have rarer and deeper sites, and other defects, than a few small cells do, and their density may differ.", "film_alone": {"atoms_in_a_cell": {"Si": 46, "N": 32, "C": 26, "H": 28}, "density_g_per_cm3": 2.51, "r²SCAN_permittivity_at_Γ_as_a_median_of_three_cells": {"static": 7.48, "optical": 4.29}, "gap_at_Γ_eV": {"r²SCAN": 3.16, "r²SCAN+rVV10": 3.14, "PBEsol": 2.68, "HSE06": 3.91, "DD-PBE0": 4.5}, "flaws_summed_over_these_cells": {"N with 2 bonds": 1, "C with 5 bonds": 1, "Si with 5 bonds": 1, "N with 4 bonds": 1}}, "definitions": "An energy of solution is that of moving one atom from its own crystal (ferromagnetic fcc Ni, relaxed in each semilocal method on a dense mesh), or from the vacuum, to the lowest site found in a cell. Any electrons go to or from the middle of that method's gap. A real contact sets another Fermi level, and each eV higher adds the charge × 1 eV, so a negative energy needn't mean that the metal dissolves. A charge is the whole cell's, and needn't be the guest's oxidation state. Its images are corrected by Kumagai and Oba's scheme. Charges from −1 to +3 were tried. A learned potential relaxed over 100 starts in a cell, in its voids and its bonds, and at each charge r²SCAN relaxed the lowest few and some others. In cell 2 r²SCAN also started from low sites found there for Co. The guest replaces no atom, so a slow reaction with the film could end lower. A charge has values only if r²SCAN leaves no loose electron, hole or spin in the film in at least half of the cells, though the film's own bonds may take up or give a pair of electrons. A level under 0 or over the gap lies in a band. Two of the film's atoms count as bonded up to 0.33 Å over their covalent radii's sum, unless both are Si, Ge, B or P and they share two or more N, O or C neighbours. A bond is listed as broken or made only if their distance also changes by over 0.5 Å, and a metal's contacts with metals, Si or Ge aren't listed.", "stablest_charge_at_mid-gap": {"r²SCAN": "−1", "r²SCAN+rVV10": "−1", "PBEsol": "−1", "HSE06": "−1", "DD-PBE0": "−1"}, "its_mean_energy_of_solution_eV": {"from_its_crystal": {"r²SCAN": 0.12, "r²SCAN+rVV10": 0.09, "PBEsol": 0.25}, "from_the_free_atom": {"r²SCAN": -4.47, "r²SCAN+rVV10": -4.76, "PBEsol": -5.21, "HSE06": -3.3, "DD-PBE0": -3.39}}, "references'_moments_μB": {"the_free_atom": 2.0, "an_atom_of_its_crystal": {"r²SCAN": 0.7, "r²SCAN+rVV10": 0.7, "PBEsol": 0.6}}, "mean_charge_levels_over_the_valence_edge_eV": {"r²SCAN": {"+3/+2": -0.28, "0/−1": 1.32}, "r²SCAN+rVV10": {"+3/+2": -0.28, "+1/0": 0.92, "0/−1": 1.31}, "PBEsol": {"+3/+2": -0.55, "+1/0": 0.84, "0/−1": 1.05}, "HSE06": {"+3/+2": 0.3, "+2/+1": 0.97, "+1/0": 1.71, "0/−1": 1.72}, "DD-PBE0": {"+3/+2": 0.57, "+2/+1": 1.3, "+1/0": 1.97, "0/−1": 2.02}}, "methods_agree_on": {"the_stablest_charge": true, "the_sign_from_its_crystal": true, "the_sign_from_the_free_atom": true}, "by_charge": {"−1": {"mean_from_its_crystal_eV": {"r²SCAN": 0.12, "r²SCAN+rVV10": 0.09, "PBEsol": 0.25}, "mean_from_the_free_atom_eV": {"r²SCAN": -4.47, "r²SCAN+rVV10": -4.76, "PBEsol": -5.21, "HSE06": -3.3, "DD-PBE0": -3.39}, "r²SCAN_lowest_sites": {"cell 1": {"from_its_crystal_eV": 0.15, "charge_correction_in_that_eV": 0.18, "film's_bonds_changed": {"broken": {"Si–C": 2, "Si–N": 1}, "made": {"Si–Si": 1, "Si–N": 1}}, "neighbours_Å": "N 2.00, C 2.03, Si 2.18, Si 2.27", "guest's_Bader_charge_e": -0.06, "cell's_moment_μB": 1.0, "guest's_Hirshfeld_moment_μB": 0.62, "highest_filled_level": {"over_the_film's_valence_edge_eV": 1.35, "share_on_the_guest": 0.29}, "lowest_empty_level": {"over_the_film's_valence_edge_eV": 2.52, "share_on_the_guest": 0.53}}, "cell 2": {"from_its_crystal_eV": 0.1, "charge_correction_in_that_eV": 0.23, "film's_bonds_changed": {"broken": {"Si–N": 1, "Si–C": 1}}, "neighbours_Å": "H 1.68, C 2.05, Si 2.21, Si 2.25", "guest's_Bader_charge_e": -0.06, "cell's_moment_μB": 1.0, "guest's_Hirshfeld_moment_μB": 0.35, "highest_filled_level": {"over_the_film's_valence_edge_eV": 1.46, "share_on_the_guest": 0.24}, "lowest_empty_level": {"over_the_film's_valence_edge_eV": 2.3, "share_on_the_guest": 0.33}}}}, "0": {"mean_from_its_crystal_eV": {"r²SCAN": 0.38, "r²SCAN+rVV10": 0.35, "PBEsol": 0.54}, "mean_from_the_free_atom_eV": {"r²SCAN": -4.21, "r²SCAN+rVV10": -4.5, "PBEsol": -4.92, "HSE06": -3.07, "DD-PBE0": -3.17}, "r²SCAN_lowest_sites": {"cell 1": {"film's_bonds_changed": {"broken": {"Si–C": 2, "Si–N": 4, "Si–H": 1}, "made": {"Si–N": 4, "Si–C": 1, "Si–H": 1}}, "neighbours_Å": "N 2.08, C 2.13, Si 2.15, Si 2.20, N 2.30", "guest's_Bader_charge_e": -0.2, "cell's_moment_μB": 0, "highest_filled_level": {"over_the_film's_valence_edge_eV": 0.51, "share_on_the_guest": 0.58}, "lowest_empty_level": {"over_the_film's_valence_edge_eV": 2.49, "share_on_the_guest": 0.33}, "atoms_within_3.6_Å_of_the_guest_xyz": "N -0.33 0.46 -2.00; C 1.01 -0.50 1.80; Si 2.06 0.59 0.09; Si 0.27 1.80 -1.24; N -2.21 0.63 -0.14; H -1.86 1.40 0.42; H 1.75 -0.81 -1.75; Si -0.38 0.26 2.64; N -1.94 -0.26 2.27; H -0.25 1.75 2.44; N 2.89 -0.95 0.19; Si -2.89 -0.54 0.92; Si -0.75 -0.94 -2.84; C 2.13 1.66 -1.53; Si 2.04 -1.96 1.30; C -0.61 3.36 -0.59; C 2.64 1.78 1.38; H 1.84 2.48 1.59; N 1.33 -3.24 0.29; Si 2.46 0.17 -2.58; N -2.21 -1.64 -2.30"}, "cell 2": {"from_its_crystal_eV": 0.26, "film's_bonds_changed": {"broken": {"Si–N": 1, "Si–C": 1}}, "neighbours_Å": "H 1.65, C 2.04, Si 2.24, Si 2.34", "guest's_Bader_charge_e": -0.02, "cell's_moment_μB": 0, "highest_filled_level": {"over_the_film's_valence_edge_eV": 0.13, "share_on_the_guest": 0.59}, "lowest_empty_level": {"over_the_film's_valence_edge_eV": 1.41, "share_on_the_guest": 0.27}}}}, "+1": {"mean_from_its_crystal_eV": {"r²SCAN+rVV10": 0.99}, "mean_from_the_free_atom_eV": {"r²SCAN+rVV10": -3.85, "PBEsol": -4.42, "HSE06": -2.83, "DD-PBE0": -2.88}, "r²SCAN_lowest_sites": {"cell 1": {"charge_correction_in_that_eV": 0.2, "film's_bonds_changed": {"broken": {"Si–H": 1, "Si–C": 1, "Si–N": 1}, "made": {"Si–N": 2, "Si–H": 1}}, "neighbours_Å": "H 1.50, N 2.00, C 2.02, Si 2.24", "guest's_Bader_charge_e": 0.23, "cell's_moment_μB": 1.0, "guest's_Hirshfeld_moment_μB": 0.7, "highest_filled_level": {"over_the_film's_valence_edge_eV": -0.35, "share_on_the_guest": 0.33}, "lowest_empty_level": {"over_the_film's_valence_edge_eV": 1.19, "share_on_the_guest": 0.57}}, "cell 2": {"charge_correction_in_that_eV": 0.19, "film's_bonds_changed": {"broken": {"Si–N": 2, "Si–C": 1}}, "neighbours_Å": "N 2.02, H 2.02, N 2.06, C 2.25, Si 2.27, Si 2.49", "guest's_Bader_charge_e": 0.41, "cell's_moment_μB": 1.0, "guest's_Hirshfeld_moment_μB": 0.84, "highest_filled_level": {"over_the_film's_valence_edge_eV": -0.38, "share_on_the_guest": 0.22}, "lowest_empty_level": {"over_the_film's_valence_edge_eV": 0.98, "share_on_the_guest": 0.22}, "atoms_within_3.6_Å_of_the_guest_xyz": "N -1.05 -0.26 -1.70; H -0.52 1.88 -0.53; N 0.26 -2.05 0.01; C 1.75 -0.15 1.41; Si -0.99 -0.44 1.99; Si 2.46 0.38 -0.15; Si -0.75 1.40 -1.96; Si 1.13 -1.92 1.57; N 2.38 -0.87 -1.30; N -2.30 -1.40 1.18; Si -1.47 -2.61 0.17; N 0.95 1.34 -2.57; Si 1.46 -2.39 -1.24; Si 1.60 -0.34 -2.78; H -1.81 2.33 1.33; Si -1.11 -1.78 -2.55; H -2.88 1.71 0.08; C -0.10 -1.80 2.85; H 0.43 1.50 3.01"}}}, "+2": {"mean_from_its_crystal_eV": {"r²SCAN": 1.96, "r²SCAN+rVV10": 1.91, "PBEsol": 1.74}, "mean_from_the_free_atom_eV": {"r²SCAN": -2.63, "r²SCAN+rVV10": -2.93, "PBEsol": -3.72, "HSE06": -1.84, "DD-PBE0": -1.93}, "r²SCAN_lowest_sites": {"cell 1": {"from_its_crystal_eV": 1.38, "charge_correction_in_that_eV": 0.7, "film's_bonds_changed": {"broken": {"Si–N": 2, "Si–H": 1, "Si–C": 2}, "made": {"Si–C": 1, "Si–N": 3, "C–H": 1}}, "neighbours_Å": "H 1.80, N 1.85, N 1.88, Si 2.14, Si 2.35", "guest's_Bader_charge_e": -0.02, "cell's_moment_μB": 0, "highest_filled_level": {"over_the_film's_valence_edge_eV": -0.08, "share_on_the_guest": 0.56}, "lowest_empty_level": {"over_the_film's_valence_edge_eV": 1.76, "share_on_the_guest": 0.23}, "atoms_within_3.6_Å_of_the_guest_xyz": "H -1.69 -0.40 0.48; N 0.07 1.20 -1.41; N 0.84 -1.29 1.09; Si 1.14 1.59 0.88; Si 1.73 -1.51 -0.46; C -2.12 -1.06 -0.31; Si -1.05 -2.19 -1.43; Si 1.69 1.40 -1.79; Si 0.92 -0.62 2.62; C 1.94 -0.47 -2.32; Si -1.21 2.04 -1.99; N 2.51 1.90 -0.18; N -0.96 -1.13 -2.85; H 0.35 -3.20 0.09; H -2.70 -1.74 0.33; C 0.62 -3.03 -0.96; N 0.27 3.04 1.15; C 1.72 1.07 2.58; N -1.69 2.89 -0.58; H 3.49 -0.25 0.21; H -1.41 -0.66 3.18"}, "cell 2": {"from_its_crystal_eV": 2.53, "charge_correction_in_that_eV": 0.69, "film's_bonds_changed": {"broken": {"Si–C": 4, "Si–N": 2}, "made": {"Si–C": 1, "C–C": 1}}, "neighbours_Å": "H 1.54, N 1.93, N 1.95, Si 2.17, Si 2.37", "guest's_Bader_charge_e": 0.11, "cell's_moment_μB": 0, "highest_filled_level": {"over_the_film's_valence_edge_eV": -0.59, "share_on_the_guest": 0.28}, "lowest_empty_level": {"over_the_film's_valence_edge_eV": 0.83, "share_on_the_guest": 0.37}, "atoms_within_3.6_Å_of_the_guest_xyz": "H -0.12 1.53 -0.16; N 0.62 -1.80 0.34; N -0.64 -0.29 -1.82; Si -1.21 0.33 1.78; Si -0.20 1.34 -1.83; Si 1.14 -0.99 1.82; N -1.89 -1.36 1.54; Si -0.99 -2.56 0.55; N 1.54 1.38 -2.16; H -2.19 2.01 0.30; Si -0.49 -1.91 -2.32; N 2.89 -0.79 -0.80; Si 1.98 -2.28 -0.73; C -2.03 2.01 1.38; Si 3.13 0.45 0.34; C 2.58 0.02 1.92; Si 2.19 -0.32 -2.34; H -1.14 2.62 1.56; H -3.23 0.79 -1.05; C 1.41 -2.13 -2.50"}}}, "+3": {"mean_from_its_crystal_eV": {"r²SCAN": 3.82, "r²SCAN+rVV10": 3.76, "PBEsol": 3.63}, "mean_from_the_free_atom_eV": {"r²SCAN": -0.77, "r²SCAN+rVV10": -1.09, "PBEsol": -1.83, "HSE06": -0.19, "DD-PBE0": -0.25}, "r²SCAN_lowest_sites": {"cell 1": {"from_its_crystal_eV": 3.05, "charge_correction_in_that_eV": 1.75, "film's_bonds_changed": {"broken": {"Si–N": 2, "Si–H": 1, "Si–C": 2}, "made": {"Si–C": 1, "Si–N": 3, "C–H": 1}}, "neighbours_Å": "H 1.80, N 1.80, N 1.86, Si 2.23", "guest's_Bader_charge_e": 0.37, "cell's_moment_μB": 1.0, "guest's_Hirshfeld_moment_μB": 0.75, "highest_filled_level": {"over_the_film's_valence_edge_eV": -1.36, "share_on_the_guest": 0.37}, "lowest_empty_level": {"over_the_film's_valence_edge_eV": -0.1, "share_on_the_guest": 0.63}}, "cell 2": {"from_its_crystal_eV": 4.59, "charge_correction_in_that_eV": 1.69, "film's_bonds_changed": {"broken": {"Si–C": 4, "Si–N": 2}, "made": {"Si–C": 1, "C–C": 1}}, "neighbours_Å": "H 1.56, N 1.96, N 1.97, Si 2.25, Si 2.88", "guest's_Bader_charge_e": 0.27, "cell's_moment_μB": 1.0, "guest's_Hirshfeld_moment_μB": 0.55, "highest_filled_level": {"over_the_film's_valence_edge_eV": -1.36, "share_on_the_guest": 0.18}, "lowest_empty_level": {"over_the_film's_valence_edge_eV": -0.4, "share_on_the_guest": 0.37}}}}}, "doubts": ["Some of these results are doubtful; see the notes after them."], "notes_on_the_results": {"doubts": ["No lower charge than the stablest was tried.", "At charge −1 in cell 1, the guest binds to or undoes a flaw of the cell's own (C with 5 bonds), which may hold some of the charge, and may be rarer in a real film.", "At charge −1 in cell 1, a site that was lower only by the film's own settling was passed over.", "At charge −1 in cell 2, the guest binds to or undoes a flaw of the cell's own (N with 4 bonds), which may hold some of the charge, and may be rarer in a real film.", "At charge 0 in cell 1, the guest binds to or undoes a flaw of the cell's own (C with 5 bonds, N with 2 bonds), which may hold some of the charge, and may be rarer in a real film.", "At charge 0 in cell 1, the film ends 2.08 eV lower in r²SCAN once the guest is taken out again, and that gain isn't counted.", "At charge 0 in cell 2, the guest binds to or undoes a flaw of the cell's own (N with 4 bonds), which may hold some of the charge, and may be rarer in a real film.", "At charge +1 in cell 1, the guest binds to or undoes a flaw of the cell's own (C with 5 bonds, N with 2 bonds), which may hold some of the charge, and may be rarer in a real film.", "At charge +1 in cell 1, a site that was lower only by the film's own settling was passed over.", "At charge +1 in cell 1, the film ends 0.88 eV lower in r²SCAN once the guest is taken out again, and that gain isn't counted.", "At charge +1 in cell 2, the guest binds to or undoes a flaw of the cell's own (N with 4 bonds, Si with 5 bonds), which may hold some of the charge, and may be rarer in a real film.", "At charge +2 in cell 1, the guest binds to or undoes a flaw of the cell's own (N with 2 bonds), which may hold some of the charge, and may be rarer in a real film.", "At charge +2 in cell 1, the film ends 0.26 eV lower in r²SCAN once the guest is taken out again, and that gain isn't counted.", "At charge +2 in cell 2, the guest binds to or undoes a flaw of the cell's own (N with 4 bonds, Si with 5 bonds), which may hold some of the charge, and may be rarer in a real film.", "At charge +3 in cell 1, the guest binds to or undoes a flaw of the cell's own (N with 2 bonds), which may hold some of the charge, and may be rarer in a real film.", "At charge +3 in cell 1, the film ends 0.26 eV lower in r²SCAN once the guest is taken out again, and that gain isn't counted.", "At charge +3 in cell 2, the guest binds to or undoes a flaw of the cell's own (N with 4 bonds, Si with 5 bonds), which may hold some of the charge, and may be rarer in a real film.", "At charge +3 in cell 2, the charge may only just stay at the guest, as it didn't in the search's first look, which can have been at another site."]}, "run_times": ["the guest's starting places, by geometry alone, 2 runs: 23 to 42 s each on 4 vCPUs (Intel Xeon).", "relaxations with a learned potential, and not DFT, 20 runs (133 atoms): 6 to 42 s each on one shared H100.", "relaxations at each charge, in r²SCAN at the searches' cutoff, in our DFT code, 2 runs (133 atoms): 214 to 241 s each on one H100.", "relaxations at each charge, in r²SCAN at the searches' cutoff, in our DFT code, 6 runs (133 atoms): 152 to 995 s each on 4 vCPUs (AMD EPYC 9755).", "single points in r²SCAN, then r²SCAN+rVV10, then PBEsol, with the search for lower states, in our DFT code, 12 runs (132 to 133 atoms): 62 to 257 s each on 8 vCPUs (AMD EPYC, AMD EPYC 9755).", "single points in HSE06, then DD-PBE0, with the search for lower states, in our DFT code, 2 runs (132 atoms): 12 s each on one H200.", "relaxations of the film with the guest taken out, in r²SCAN at the searches' cutoff, in our DFT code, 8 runs (132 atoms): 44 to 505 s each on 4 vCPUs (AMD EPYC, AMD EPYC 9755).", "single points in r²SCAN, with the search for lower states, in our DFT code, 8 runs (132 atoms): 53 to 376 s each on 8 vCPUs (AMD EPYC 9755).", "single points in HSE06, then DD-PBE0, with the search for lower states, in our DFT code, 10 runs (133 atoms): 26 to 44 s each on one H100.", "the free atom in r²SCAN, in our DFT code (1 atoms): 366 s on 8 vCPUs (AMD EPYC).", "the free atom in r²SCAN+rVV10, in our DFT code (1 atoms): 402 s on 8 vCPUs (AMD EPYC).", "the free atom in PBEsol, in our DFT code (1 atoms): 344 s on 8 vCPUs (AMD EPYC).", "the free atom in HSE06, in our DFT code (1 atoms): 171 s on 8 vCPUs (AMD EPYC).", "the free atom in DD-PBE0, in our DFT code (1 atoms): 319 s on 8 vCPUs (AMD EPYC).", "the guest's own crystal, relaxed in r²SCAN, in our DFT code (1 atoms): 9 s on 8 vCPUs (AMD EPYC).", "the guest's own crystal, relaxed in r²SCAN+rVV10, in our DFT code (1 atoms): 8 s on 8 vCPUs (AMD EPYC).", "the guest's own crystal, relaxed in PBEsol, in our DFT code (1 atoms): 8 s on 8 vCPUs (AMD EPYC)."]}